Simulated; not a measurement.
{"guest": "Si", "face": "NiSi(111)", "about": "Si in place of Ni, from the face inwards. That bears on whether it gathers at the face of a growing film of NiSi, or is buried in it. The face was cut from the crystal with a = 5.16, b = 3.36, c = 5.60 Å, with Ni and Si outermost.", "method": "Plane-wave PAW DFT in VASP 6.6.1, with its usual datasets at 450 eV. rev-vdW-DF2 made the structures, from the proposals of the learned potential PET-MAD. RPBE, BEEF-vdW and r²SCAN+rVV10 are single points on those, with all lengths scaled to each one's own lattice. The face is an ideal one, in a small cell with no other defect, and energies are electronic unless they say otherwise. The slab is Ni36Si40, 10.7 Å thick with its lowest 26 atoms held, in a cell of 0.77 nm² by 24.3 Å. Its k-mesh is 2×3 shifted for structures and 4×5 shifted for energies, which are extrapolated from a Gaussian smearing of 0.2 eV, and have a dipole correction. The slab's runs have no spin, and each state was tested for a magnet from one start in rev-vdW-DF2. As the clean slab relaxed, an atom moved by 0.33 Å from the ideal cut. Against rev-vdW-DF2's, lengths are +1.0% in RPBE, +0.5% in BEEF-vdW, -0.8% in r²SCAN+rVV10. The guest is counted from solid Si, and the atom that it replaces from ferromagnetic solid Ni, which needn't be in equilibrium with this compound.", "search": "One Ni atom was replaced in each of 4 of its planes. At each site, PET-MAD relaxed 32 starts up to 1.5 Å off the site, and DFT the lowest one or two that stayed within 2.4 Å of it and left the other atoms on theirs. Any structure in which whole planes of the film had slid was set aside, even if lower, since these values are for the unfaulted film. The guest may be lower between the atoms, on top of the face, or where a neighbour has filled the site, none of which is sought here, and nor is any barrier.", "known_errors": ["Our check against measurements, mostly quoted ones, had only lone atoms in pure metals, with no halogen and only two on a lattice site. It added the interstitials' zero-point energies. For the deepest H's energy against the enthalpy of solution in the bulk, in 14 cases (H), rev-vdW-DF2 was off by a mean 0.11 eV (24% of their mean size), and by 21% in the changes between them, which met our mark. The first figure is 42% in RPBE, 52% in BEEF-vdW and 23% in r²SCAN+rVV10. For the face's state against the deepest, beside the enthalpy of segregation, in 15 cases (C, S, Si and H), rev-vdW-DF2 was off by a mean 0.29 eV (23% of their mean size), and by 56% in the changes between them, which missed our mark. The first figure is 25% in RPBE, 25% in BEEF-vdW and 30% in r²SCAN+rVV10. Those on a lattice site were off by 0.70 eV (50%) and 0.75 eV (79%), against measurements that we had marked beforehand as weak.", "In random samples, the differences between a case's states and tops moved by a mean 0.01 eV (1% of their mean size) and at most 0.10 eV, in 174 cases, with two more k-points each way in rev-vdW-DF2. Lone atoms' formation energies then moved by a mean 0.01 eV (1% of their mean size) and at most 0.14 eV, in 171 cases. The Bader charges' grid wasn't tested.", "Our DFT code, a second code with its own datasets, differed on the energies between states and tops by a mean 0.02 eV (1% of their mean size) and at most 0.14 eV, in 122 cases, and in r²SCAN+rVV10 by a mean 0.02 eV (1% of their mean size) and at most 0.15 eV, in 122 cases. It didn't repeat the formation energies.", "On lattice sites, a larger slab moved those differences in rev-vdW-DF2 by a mean 0.11 eV (13% of their mean size) and at most 0.53 eV, in 18 cases, and the formation energies by a mean 0.09 eV (5% of their mean size) and at most 0.59 eV, in 20 cases.", "Between the atoms, a larger slab moved those differences in rev-vdW-DF2 by a mean 0.08 eV (4% of their mean size) and at most 0.37 eV, in 9 cases, and the formation energies by a mean 0.05 eV (4% of their mean size) and at most 0.20 eV, in 9 cases.", "With three times the starts, on the same potential, 1 of 119 states and 1 of 15 tops were new or over 0.05 eV lower."], "sites": [{"site_under_the_outermost_atoms_Å": 0.3, "the_guest_lies": "in the site", "formation_energy_eV": {"rev-vdW-DF2": 1.21, "RPBE": 1.18, "BEEF-vdW": 1.18, "r²SCAN+rVV10": 1.25, "range": "0.07 eV, 6% of their mean size", "signs": "agree"}, "energy_over_that_at_4.0_Å_eV": {"rev-vdW-DF2": -1.18, "RPBE": -1.09, "BEEF-vdW": -1.1, "r²SCAN+rVV10": -1.27, "range": "0.18 eV, 16% of their mean size", "signs": "agree"}, "in_rev-vdW-DF2": {"move_off_the_site_Å": 0.44, "height_over_the_clean_face's_outermost_atoms_Å": 0.06, "nearest_neighbours_Å": {"Si": [2.4, 2.44, 2.53, 2.54, 2.68], "Ni": [2.58]}, "bader_charge_e": 0.01, "largest_move_of_a_film_atom_Å": 0.41, "it_and_its_neighbours_Å": "Si 0.00 0.00 0.06; Si -2.33 -0.55 -0.18; Si 0.51 2.36 -0.28; Si 0.61 -0.24 -2.39; Si 2.54 -0.14 -0.06; Ni -1.90 1.62 -0.58; Si 1.16 -2.31 -0.65"}}, {"site_under_the_outermost_atoms_Å": 0.5, "the_guest_lies": "in the site", "formation_energy_eV": {"rev-vdW-DF2": 0.88, "RPBE": 0.86, "BEEF-vdW": 0.85, "r²SCAN+rVV10": 0.88, "range": "0.03 eV, 3% of their mean size", "signs": "agree"}, "energy_over_that_at_4.0_Å_eV": {"rev-vdW-DF2": -1.51, "RPBE": -1.41, "BEEF-vdW": -1.43, "r²SCAN+rVV10": -1.64, "range": "0.23 eV, 15% of their mean size", "signs": "agree"}, "in_rev-vdW-DF2": {"move_off_the_site_Å": 0.14, "height_over_the_clean_face's_outermost_atoms_Å": -0.53, "nearest_neighbours_Å": {"Ni": [2.4, 2.52, 2.54], "Si": [2.46, 2.51, 2.63, 2.72]}, "bader_charge_e": 0.12, "largest_move_of_a_film_atom_Å": 1.28, "it_and_its_neighbours_Å": "Si 0.00 0.00 -0.53; Ni 1.96 -1.37 -0.35; Si 0.13 0.73 -2.87; Si -2.50 0.13 -0.57; Ni 0.14 -1.56 -2.50; Ni 0.88 2.26 -1.26; Si 2.45 0.86 -0.12; Si -0.98 2.36 0.42"}}, {"site_under_the_outermost_atoms_Å": 1.7, "the_guest_lies": "in the site", "formation_energy_eV": {"rev-vdW-DF2": 1.95, "RPBE": 1.92, "BEEF-vdW": 1.93, "r²SCAN+rVV10": 2.08, "range": "0.16 eV, 8% of their mean size", "signs": "agree"}, "energy_over_that_at_4.0_Å_eV": {"rev-vdW-DF2": -0.44, "RPBE": -0.35, "BEEF-vdW": -0.36, "r²SCAN+rVV10": -0.44, "range": "0.09 eV, 23% of their mean size", "signs": "agree"}, "in_rev-vdW-DF2": {"move_off_the_site_Å": 0.3, "height_over_the_clean_face's_outermost_atoms_Å": -1.44, "nearest_neighbours_Å": {"Si": [2.42, 2.47, 2.52, 2.53, 2.55, 2.71], "Ni": [2.52, 2.52, 2.62, 2.95]}, "bader_charge_e": 0.04, "largest_move_of_a_film_atom_Å": 0.45, "it_and_its_neighbours_Å": "Si 0.00 0.00 -1.44; Si 1.62 0.08 -3.23; Si 0.65 1.89 0.01; Ni -1.88 -1.27 -0.33; Ni 2.13 -1.34 -1.37; Si -1.50 1.50 -2.80; Si 0.35 -1.68 0.42; Si -1.88 1.04 -0.05; Ni 0.79 2.23 -2.57; Si -1.79 -1.71 -2.53; Ni -0.03 -1.53 -3.96"}}, {"site_under_the_outermost_atoms_Å": 4.0, "the_guest_lies": "in the site", "formation_energy_eV": {"rev-vdW-DF2": 2.39, "RPBE": 2.27, "BEEF-vdW": 2.28, "r²SCAN+rVV10": 2.52, "range": "0.25 eV, 11% of their mean size", "signs": "agree"}, "in_rev-vdW-DF2": {"move_off_the_site_Å": 0.08, "height_over_the_clean_face's_outermost_atoms_Å": -3.95, "nearest_neighbours_Å": {"Si": [2.41, 2.41, 2.43, 2.51, 2.53, 2.55], "Ni": [2.53, 2.6, 2.72, 2.86]}, "bader_charge_e": 0.12, "largest_move_of_a_film_atom_Å": 0.21, "it_and_its_neighbours_Å": "Si 0.00 0.00 -3.95; Si -0.94 -1.70 -5.38; Si 1.38 -1.49 -2.65; Si -1.78 -0.06 -2.31; Si -0.70 1.57 -5.78; Si 1.77 -1.00 -5.46; Ni 1.61 1.32 -5.40; Si 1.64 1.73 -3.03; Ni -0.95 -2.21 -2.96; Ni -2.32 1.40 -4.16; Ni -0.12 1.60 -1.58"}}], "doubts": ["Some of these results are doubtful; see the notes after them."], "notes_on_the_results": {"doubts": ["The state at 0.5 Å has one of the film's atoms 1.3 Å off its site, so its energy includes that rearrangement.", "The state at 1.7 Å isn't the lowest that was found. A structure with the guest over 2.4 Å from the site lies 0.76 eV lower, in rev-vdW-DF2 on the structures' mesh, and such structures weren't sought for themselves."]}, "run_times": ["rev-vdW-DF2 single points on a crystal at several volumes in VASP, 3 runs (1 to 8 atoms): 356 to 1,259 s each on 16 vCPUs (AMD EPYC).", "RPBE single points on a crystal at several volumes in VASP, 3 runs (1 to 8 atoms): 23 to 200 s each on 16 vCPUs (AMD EPYC).", "BEEF-vdW single points on a crystal at several volumes in VASP, 3 runs (1 to 8 atoms): 380 to 592 s each on 16 vCPUs (AMD EPYC).", "r²SCAN+rVV10 single points on a crystal at several volumes in VASP, 3 runs (1 to 8 atoms): 106 to 719 s each on 16 vCPUs (AMD EPYC).", "a search with the learned potential PET-MAD, 5 runs (76 atoms): 60 to 100 s each on 16 vCPUs (AMD EPYC).", "rev-vdW-DF2 relaxation of a slab in VASP, with the learned potential PET-MAD choosing the steps, 7 runs (76 atoms): 427 to 1,512 s each on 16 vCPUs (AMD EPYC, Intel Xeon).", "rev-vdW-DF2 single point on a slab in VASP, with Bader's charges by critic2, 5 runs (76 atoms): 654 to 939 s each on 16 vCPUs (AMD EPYC, Intel Xeon).", "RPBE, BEEF-vdW and r²SCAN+rVV10 single points on a slab in VASP, 5 runs (76 atoms): 2,478 to 5,194 s each on 16 vCPUs (AMD EPYC, Intel Xeon).", "rev-vdW-DF2 test for spin in VASP, 5 runs (76 atoms): 1,333 to 4,870 s each on 16 vCPUs (AMD EPYC)."]}